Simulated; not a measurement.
{"formula": "K2Cu2Cl5", "space_group": "Ima2", "property": "relaxed structure and formation energy", "method": {"name": "r²SCAN+U+rVV10 (U = 3 eV on Cu)", "program": "dft", "known_error": "On oxides, oxysalts and halides of mono- and divalent Cu in our tests, each left out of the fit of its elements' energies, it missed measured formation enthalpies by 0.02 eV per atom on average. Its competing phases and elements may have used any of our builds. Put on one zero, their energies agreed within 0.13 meV per atom in nine of ten, but about one magnetic run in fifty ended in another state."}, "notes": ["A learned potential took the relaxation's first steps, and DFT finished it. No distortion of lower symmetry was looked for, except any that an order of spins or orbitals brings, so the crystal may be unstable against one.", "The hull is built from a list of measured and predicted phases of these elements, in the same method. Most of those were relaxed by a learned potential and then loosely by DFT, which in a few left the potential's cell as it was.", "The energies of the metals with a U, and of O₂, F₂ and Cl₂, each have a shift that is fitted to measured formation enthalpies.", "The states at the Fermi level are averaged over about 0.1 eV.", "A label such as Cu1 counts that element's sites, in the structure's order.", "The formation energy is relative to bcc K, Cu's fitted energy and Cl₂'s fitted energy.", "Our list of phases has no other structure of this formula, so none was compared.", "r²SCAN+U+rVV10 can choose the wrong magnetic order, or give one to a crystal that really has none."], "caution": "Some of these results are doubtful; see the notes after them.", "values": {"formation_energy_eV_per_atom": -1.408, "energy_above_hull_meV_per_atom": 17, "band_gap_eV": 0.0, "states_at_fermi_level_per_eV_per_atom": 0.29, "unenhanced_sommerfeld_coefficient_mJ_per_K2_per_mol_of_atoms": 0.67, "density_g_per_cm3": 2.88, "volume_Å3_per_atom": 24.47, "magnetic_order": "ferromagnetic", "kind_of_order_is_decided_in_this_method": false, "net_moment_μB_per_formula_unit": 0.65, "dimensions_of_bonding": 3, "is_polar": true, "nearest_neighbours_Å": {"Cu–Cl": 2.25, "K–Cl": 3.01}, "neighbours": {"K": "9 Cl at 3.01 to 3.47 Å", "Cu1": "6 Cl (4 at 2.33 and 2 at 2.95 Å) [CuCl₆ octahedron, uneven bonds]", "Cu2": "4 Cl (2 at 2.25, 1 at 2.33 and 1 at 2.37 Å) [CuCl₄, with angles of 100, 101, 112 and 143°]", "Cl1": "2 Cu at 2.33 and 2.37 Å (115° apart) and 2 K at 3.01 Å", "Cl2": "2 Cu at 2.33 Å (179° apart) and 4 K (1 at 3.20, 2 at 3.21 and 1 at 3.22 Å)", "Cl3": "2 Cu at 2.25 and 2.95 Å (159° apart) and 4 K at 3.27 to 3.47 Å"}, "shortest_distances_of_other_pairs_Å": {"K–Cu": 3.93, "Cu–Cu": 3.96}, "lowest_mixture_of_other_formulas": [{"formula": "KCuCl3", "space_group": "P2_1/c", "share_of_atoms": 0.556, "formation_energy_eV_per_atom": -1.373, "structure_is_from": "the Materials Project"}, {"formula": "K2CuCl3", "space_group": "Pnma", "share_of_atoms": 0.333, "formation_energy_eV_per_atom": -1.749, "structure_is_from": "the Materials Project"}, {"formula": "CuCl", "space_group": "P6_3mc", "share_of_atoms": 0.111, "formation_energy_eV_per_atom": -0.717, "structure_is_from": "the Materials Project"}], "energy_above_that_mixture_meV_per_atom": 17}, "structure": {"cell": {"a": 20.353, "b": 6.573, "c": 6.585}, "sites": [["K", "8c", 0.1087, 0.005, 0], ["Cu", "4a", 0, 0, 0.4974], ["Cu", "4b", 0.25, 0.5829, 0.0436], ["Cl", "4b", 0.25, 0.5921, 0.4028], ["Cl", "8c", 0.001, 0.7494, 0.2479], ["Cl", "8c", 0.1451, 0.011, 0.4864]], "relaxed_in": "r²SCAN+U+rVV10 (U = 3 eV on Cu)", "before_relaxation": {"source": "a calculated one from the Alexandria database", "space_group": "Ima2", "cell": {"a": 20.972, "b": 6.686, "c": 6.667}, "sites": [["K", "8c", 0.1116, 0.006, 0], ["Cu", "4a", 0, 0, 0.4972], ["Cu", "4b", 0.25, 0.5772, 0.0398], ["Cl", "4b", 0.25, 0.6013, 0.3922], ["Cl", "8c", 0.0018, 0.7494, 0.2476], ["Cl", "8c", 0.1475, 0.0177, 0.4838]]}}, "notes_on_the_results": {"notes": ["Through its 6 Cl, Cu1 shares corners with 6 Cu (Cu–Cl–Cu 159 to 179°). Through its 4 Cl, Cu2 shares corners with 4 Cu (Cu–Cl–Cu 115 to 159°). That count leaves out K.", "The relaxed crystal is itself among the listed phases, one from Alexandria.", "The magnetic order is undecided, since the lowest states are too close to rank with confidence.", "Occupations of the d shells' natural orbitals, out of 1 for each spin, with U = 3 eV on Cu: Cu1, majority 1.00 × 3, 0.99, 0.91 and minority 1.00 × 3, 0.98, 0.87; Cu2, majority 1.00 × 4, 0.99 and minority 1.00 × 2, 0.99 × 2, 0.64.", "The electrons with a U may settle in several states, and this is the lowest that a search found in this cell.", "Its electrons could fill whole bands, but these overlap the next by at least 1.01 eV.", "The crystal comes out as a metal with its U, which suits insulators: a U favours moments, and an order of charges or orbitals that would open a gap can be missed."]}, "run_times": {"relaxation_and_ground_state": ["The learned potential PET-MAD, first guess at the structure, which DFT may not use (18 atoms): 13 s on 4 vCPUs (Intel Xeon).", "r²SCAN+U+rVV10 single point, 5 runs (18 atoms): from 22 s (48 k-points, light settings) to 74 s (24 k-points, spin-polarised) on 4 vCPUs, summing to 3.1 min.", "r²SCAN+U+rVV10 single point, 19 runs (spin-polarised): from 18 s (18 atoms, 60 k-points, light settings) to 7.3 min (36 atoms, 144 k-points) on 16 vCPUs, summing to 31 min.", "r²SCAN+U+rVV10 search for the lowest filling of the orbitals, 2 runs (18 atoms, 9 k-points, spin-polarised, light settings): 1.8 to 18 min each on 4 vCPUs (Intel Xeon).", "r²SCAN+U+rVV10 relaxation (18 atoms, 120 k-points, spin-polarised, 4 steps): 44 s on 16 vCPUs (Intel Xeon).", "r²SCAN+U+rVV10 single point with band energies (18 atoms, 288 k-points, bands at 106 k-points, spin-polarised): 3.2 min on 16 vCPUs (Intel Xeon).", "Together these used 11 vCPU-hours."]}}